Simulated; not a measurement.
{"formula": "Ca3TaN3", "space_group": "Cmcm", "property": "relaxed structure and formation energy", "method": {"name": "r²SCAN", "program": "dft", "known_error": "On compounds other than oxides and halides in our tests, it missed measured formation enthalpies by 0.06 eV per atom and volumes by 1.6% on average. Its competing phases and elements may have used any of our builds. Put on one zero, their energies agreed within 0.13 meV per atom in nine of ten, but about one magnetic run in fifty ended in another state."}, "notes": ["A learned potential took the relaxation's first steps, and DFT finished it. No distortion of lower symmetry was looked for, except any that an order of spins or orbitals brings, so the crystal may be unstable against one.", "The values with spin–orbit coupling rest on a further run, with no atom moved. All the others leave it out.", "The hull is built from a list of measured and predicted phases of these elements, in the same method. Most of those were relaxed by a learned potential and then loosely by DFT, which in a few left the potential's cell as it was.", "In our tests the cohesive energies of 22 transition metals missed by 0.4 eV per atom on average, and a compound carries its elements' errors in proportion.", "A label such as Ca1 counts that element's sites, in the structure's order.", "The formation energy is relative to fcc Ca, bcc Ta and N₂ molecules.", "Our list of phases has no other structure of this formula, so none was compared."], "values": {"formation_energy_eV_per_atom": -1.252, "energy_above_hull_meV_per_atom": 17, "cohesive_energy_eV_per_atom": 5.33, "band_gap_eV": 0.97, "gap_is_direct": true, "least_direct_gap_eV": 0.97, "density_g_per_cm3": 4.77, "volume_Å3_per_atom": 17.06, "magnetic_order": "none", "formation_energy_with_spin_orbit_eV_per_atom": -1.252, "band_gap_with_spin_orbit_eV": 0.97, "least_direct_gap_with_spin_orbit_eV": 0.97, "dimensions_of_bonding": 3, "is_polar": false, "nearest_neighbours_Å": {"Ta–N": 1.94, "Ca–N": 2.43}, "neighbours": {"Ca1": "5 N (1 at 2.48, 2 at 2.58 and 2 at 2.60 Å) [CaN₅ square pyramid]", "Ca2": "5 N (4 at 2.43 to 2.58 and 1 at 2.96 Å) [distorted CaN₅ square pyramid]", "Ta": "3 N at 1.94 Å [TaN₃ trigonal plane]", "N1": "1 Ta at 1.94 Å and 5 Ca (2 at 2.46, 1 at 2.48 and 2 at 2.58 Å)", "N2": "1 Ta at 1.94 Å and 5 Ca (4 at 2.43 to 2.60 and 1 at 2.96 Å)"}, "shortest_distances_of_other_pairs_Å": {"Ca–Ta": 3.22, "Ca–Ca": 3.37}, "lowest_mixture_of_other_formulas": [{"formula": "Ca2TaN3", "space_group": "Cmc2_1", "share_of_atoms": 0.857, "formation_energy_eV_per_atom": -1.48, "structure_is_by_analogy": true}, {"formula": "Ca", "share_of_atoms": 0.143}], "energy_above_that_mixture_meV_per_atom": 17}, "structure": {"cell": {"a": 8.738, "b": 10.627, "c": 5.146}, "sites": [["Ca", "4c", 0, 0.107, 0.25], ["Ca", "8g", 0.2194, 0.3889, 0.25], ["Ta", "4c", 0, 0.6918, 0.25], ["N", "4c", 0, 0.874, 0.25], ["N", "8g", 0.2032, 0.6174, 0.25]], "relaxed_in": "r²SCAN", "before_relaxation": {"source": "a calculated one, made by putting other elements into a structure from the Materials Project or the Crystallography Open Database and relaxing it with the learned potential PET-OMat", "space_group": "Cmcm", "cell": {"a": 8.798, "b": 10.62, "c": 5.185}, "sites": [["Ca", "4c", 0, 0.1077, 0.25], ["Ca", "8g", 0.219, 0.3882, 0.25], ["Ta", "4c", 0, 0.6914, 0.25], ["N", "4c", 0, 0.8748, 0.25], ["N", "8g", 0.2034, 0.6172, 0.25]]}}, "notes_on_the_results": {"notes": ["Through its 5 N, Ca1 shares edges with 8 Ca, and corners with 4 Ca (Ca–N–Ca 79 to 171°) and 5 Ta. Through its 5 N, Ca2 shares edges with 7 Ca and 1 Ta, and corners with 6 Ca (Ca–N–Ca 79 to 173°) and 3 Ta. Through its 3 N, Ta shares edges with 2 Ca, and corners with 11 Ca.", "The relaxed crystal is itself among the listed phases, one built by analogy with a form of Ca₃VN₃.", "No moments survive from a start with parallel spins.", "The band gap is direct, at a point near k = (0.07, 0, 0.48). Here k is in the reciprocal axes of the conventional cell.", "At its size, the gap in r²SCAN is typically 20 to 40% too narrow, by our tests, and can be under half the real one."]}, "run_times": {"relaxation_and_ground_state": ["The learned potential PET-MAD, first guess at the structure, which DFT may not use (14 atoms): 13 s on 4 vCPUs (Intel Xeon).", "r²SCAN single point, 3 runs (14 atoms): from 5 s (32 k-points) to 25 s (180 k-points) on 4 vCPUs (Intel Xeon), summing to 47 s.", "r²SCAN relaxation (14 atoms, 90 k-points, 6 steps): 13 s on 4 vCPUs (Intel Xeon 6975P-C).", "r²SCAN single point with band energies, 3 runs (14 atoms, 48 k-points): from 12 s (bands at 7 k-points) to 16 s (bands at 68 k-points) on 4 vCPUs (Intel Xeon), summing to 41 s.", "r²SCAN+SOC single point with band energies (14 atoms, 32 k-points, bands at 11 k-points): 17 s on 4 vCPUs (AMD EPYC 9R45).", "Together these used 8.7 vCPU-minutes."]}}